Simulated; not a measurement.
{"material": "amorphous SiO₂/largely crystalline HfO₂ with an oxide layer of 75% Li and 25% Y", "family": "dipole layers between amorphous silica and largely crystalline hafnia", "design": {"dopant": "Y", "codopant": "Li", "share": 75}, "added_cations_1e14_per_cm2": {"Li": 5.44, "Y": 1.81}, "method": "Learned potentials made this structure. NEP89 quenched the two films, and PET-MAD relaxed them, and then, with every mass set to 25 u, melted the middle of the stack at 5000 K, held it at 3200 K for 4.5 ps, cooled it to 1400 K in 9 ps and then to 100 K, and relaxed it. r²SCAN at 500 eV (PAW, Γ point, dipole correction) then relaxed it for up to 12 steps, towards 0.12 eV/Å. Atoms tagged 0 stayed where the potentials put them, and those tagged 2 moved as one body. The undoped stacks' and crystalline oxides' values were calculated beforehand in the DFT code, with the same PAW files. A threshold shift is the vacuum step of a blank, which is the same stack with a layer of HfO₂, less this stack's.", "check_against_measurements": "This method missed its check: for six elements, differences between mean shifts were 0.32 V off, where 0.25 was allowed and predicting no change gives 0.44. That supports a large change's direction, and not its size. The other quantities are unchecked. No measured shift was compared for Li. Measured with Y alone, in other stacks: −0.14 V for 0.1 nm of its oxide, and −0.22 V for 0.7 nm (Zheng et al., IEEE Transactions on Electron Devices, 2022).", "limits": "There is no silicon channel, gate metal or fixed charge, and the layer was put at the interface by hand. The potentials have no explicit long-range electrostatics. PET-MAD's energies favour large dipoles more than r²SCAN's do, so it probably exaggerates differences between layers. The slab's free faces can set its gap. The melt's height is fixed by an assumed volume for each oxide, which the added thickness mostly repeats.", "note": "This is one small glass. Its step scatters from glass to glass by 0.6 to 1.2 V, depending on the layer, so only the mean of many is a prediction. A state's shares are as the DFT code divides it among the atoms, and another division would give other shares.", "zero_of_the_shifts": "The blank only adds HfO₂ to HfO₂, which should shift nothing, yet its vacuum step lies 0.26 ± 0.05 V from that of the stack with no layer, for an unknown cause. So the zero of these shifts is unsure by about that much, and those from the blank were mostly more negative than the measured ones.", "threshold_shift_of_all_cells_V": {"mean": -0.751, "standard_error": 0.082, "cells": 127, "mean_from_the_stack_with_no_layer": -0.49}, "r2SCAN": {"vacuum_step_hafnia_less_silica_eV": -1.677, "slab_gap_eV": 3.862, "highest_filled_state_shares": {"Si": 0.03, "O": 0.94, "Hf": 0.0, "Li": 0.02, "Y": 0.0}, "lowest_empty_state_shares": {"Si": 0.0, "O": 0.4, "Hf": 0.6, "Li": 0.0, "Y": 0.0}, "threshold_shift_V": 0.169, "largest_force_left_eV_per_angstrom": 0.096, "dopants": {"Li": {"effective_coordination_number": 3.12, "oxygen_bond_angstrom": 1.989, "share_of_its_oxygens_on_Si": 0.75, "share_of_its_oxygens_on_Hf": 0.45}, "Y": {"effective_coordination_number": 4.33, "oxygen_bond_angstrom": 2.192, "share_of_its_oxygens_on_Si": 0.89, "share_of_its_oxygens_on_Hf": 0.11}}, "Si_O_Si_bridges": 41, "oxygens_on_one_Si": 14, "O_O_bonds": 0}, "structure_from_the_learned_potentials": {"cell_angstrom": [10.5, 10.5, 28.0], "elements": "Si O O O O O O Si O Si O O Si O Si Si O O O O O O O Si O Si Si Si O Si O O Si O Si O O O Si Si O O O O O O Si Si O O O O O O Si Si O O O O O Si Si O O O O Si O Si O Si O Hf Hf O Hf Hf Hf O O Hf Hf O O Hf Hf O Hf O O O O O O O Hf O Hf Hf O O O Hf O O O O O O Hf O O Hf O O O Hf O O O Hf O O O Hf O Hf O O O O O O O Hf Hf O Hf Hf O O O O Li Li Li Li O Y Li Li O O Y O O O", "tags": "00010101010100010110011010101001110000010110100111100011001011001011111012222121222122121121212221111221221122111111122222211221112121211221211111111111111111", "positions_angstrom": [[4.192, 7.309, 6.423], [10.113, 2.678, 7.099], [5.676, 0.878, 5.301], [7.056, 6.004, 12.906], [7.445, 2.252, 6.807], [5.835, 1.703, 13.948], [2.158, 2.069, 6.578], [7.649, 4.874, 11.901], [2.629, 6.923, 6.196], [2.698, 3.932, 12.348], [1.363, 6.406, 8.524], [4.141, 7.557, 12.493], [7.486, 5.762, 8.758], [6.693, 7.176, 8.644], [5.198, 10.013, 6.12], [8.05, 0.349, 9.893], [8.448, 8.192, 6.557], [7.56, 5.188, 10.278], [0.115, 6.616, 10.934], [10.499, 6.681, 6.156], [5.989, 3.708, 5.433], [2.735, 0.383, 13.956], [1.732, 8.642, 10.17], [3.377, 1.341, 7.373], [0.157, 0.114, 13.185], [1.363, 6.176, 6.896], [9.107, 10.476, 12.85], [5.959, 2.256, 6.183], [2.918, 3.102, 10.963], [1.162, 3.162, 7.259], [6.44, 9.789, 7.141], [7.756, 3.328, 15.036], [1.407, 7.07, 10.027], [8.834, 0.044, 11.263], [8.837, 1.728, 7.404], [5.156, 6.067, 6.064], [8.263, 9.516, 8.96], [6.666, 4.734, 7.803], [5.213, 7.354, 9.261], [7.215, 2.438, 13.74], [4.788, 8.552, 5.517], [4.032, 0.217, 11.375], [5.005, 6.18, 10.316], [4.737, 2.256, 7.283], [6.464, 0.525, 10.207], [1.644, 3.34, 8.815], [6.424, 5.077, 6.209], [5.448, 10.014, 11.046], [6.248, 9.47, 12.313], [2.953, 2.884, 13.545], [3.963, 4.937, 12.449], [8.926, 6.031, 8.074], [8.643, 1.626, 9.011], [3.774, 10.405, 6.789], [2.574, 1.796, 14.698], [0.011, 5.708, 12.281], [4.245, 7.67, 8.021], [7.83, 5.786, 5.709], [5.037, 8.81, 9.978], [1.404, 4.589, 6.573], [10.164, 6.695, 13.536], [9.647, 7.938, 14.462], [8.938, 6.659, 6.564], [8.978, 0.225, 6.792], [8.414, 1.263, 13.6], [2.813, 1.052, 8.871], [2.568, 6.221, 10.741], [2.077, 2.194, 9.9], [1.091, 1.291, 10.731], [3.938, 6.293, 11.566], [9.25, 4.722, 12.204], [8.029, 9.513, 7.349], [6.188, 9.685, 17.029], [9.582, 1.457, 22.272], [4.334, 9.29, 21.171], [0.835, 7.851, 22.696], [6.083, 1.455, 22.273], [0.691, 3.101, 17.141], [9.582, 6.706, 22.271], [4.243, 1.607, 18.673], [2.584, 8.174, 20.879], [7.832, 9.293, 21.174], [2.583, 6.703, 22.268], [4.326, 4.313, 19.026], [0.83, 5.41, 22.638], [0.833, 4.04, 21.17], [9.56, 5.529, 18.635], [7.828, 5.413, 22.645], [2.646, 0.34, 18.629], [0.902, 9.569, 19.017], [7.834, 2.605, 22.698], [9.559, 9.417, 17.19], [6.083, 2.926, 20.883], [2.594, 9.709, 16.957], [7.834, 7.854, 22.699], [4.332, 7.851, 22.697], [7.832, 4.043, 21.172], [2.566, 4.145, 17.109], [7.741, 8.35, 17.272], [6.13, 0.482, 18.573], [7.801, 9.572, 19.04], [2.583, 2.923, 20.877], [4.331, 2.602, 22.697], [4.393, 8.27, 17.167], [7.828, 0.164, 22.647], [9.571, 0.204, 20.687], [1.019, 1.57, 18.416], [4.547, 8.52, 15.217], [0.835, 2.602, 22.696], [2.578, 0.199, 20.686], [2.582, 5.678, 18.493], [9.588, 4.397, 16.961], [4.354, 9.548, 18.976], [4.444, 3.109, 17.318], [1.288, 4.724, 12.561], [4.326, 6.776, 18.753], [9.494, 1.812, 16.907], [0.834, 9.29, 21.17], [9.582, 8.178, 20.883], [6.078, 0.202, 20.687], [0.83, 0.16, 22.64], [4.333, 4.04, 21.17], [2.58, 5.449, 20.685], [7.861, 1.586, 18.754], [0.581, 6.812, 18.359], [6.083, 6.703, 22.272], [6.077, 5.452, 20.685], [6.076, 5.727, 18.541], [1.149, 2.264, 15.346], [0.793, 4.298, 19.019], [4.333, 0.16, 22.642], [6.034, 4.382, 17.044], [6.084, 8.176, 20.883], [6.12, 1.854, 16.982], [9.571, 5.453, 20.686], [7.799, 3.039, 17.134], [9.566, 0.44, 18.518], [9.583, 2.927, 20.883], [2.583, 1.454, 22.27], [0.986, 8.43, 17.18], [4.333, 5.409, 22.641], [8.51, 7.416, 15.541], [6.093, 7.117, 17.006], [7.815, 4.275, 18.965], [2.881, 9.304, 14.9], [8.099, 5.29, 14.552], [10.094, 1.412, 14.713], [4.449, 1.496, 12.766], [8.735, 9.021, 13.588], [5.939, 7.871, 13.622], [5.34, 0.826, 15.458], [3.227, 9.495, 9.234], [3.632, 1.874, 15.931], [8.001, 6.833, 18.582], [1.88, 10.21, 11.895], [0.503, 8.415, 15.224], [2.624, 7.133, 17.004], [7.13, 3.394, 12.384]]}, "structure_after_r2SCAN": {"cell_angstrom": [10.5, 10.5, 28.0], "elements": "Si O O O O O O Si O Si O O Si O Si Si O O O O O O O Si O Si Si Si O Si O O Si O Si O O O Si Si O O O O O O Si Si O O O O O O Si Si O O O O O Si Si O O O O Si O Si O Si O Hf Hf O Hf Hf Hf O O Hf Hf O O Hf Hf O Hf O O O O O O O Hf O Hf Hf O O O Hf O O O O O O Hf O O Hf O O O Hf O O O Hf O O O Hf O Hf O O O O O O O Hf Hf O Hf Hf O O O O Li Li Li Li O Y Li Li O O Y O O O", "tags": "00010101010100010110011010101001110000010110100111100011001011001011111012222121222122121121212221111221221122111111122222211221112121211221211111111111111111", "positions_angstrom": [[4.192, 7.309, 6.423], [10.113, 2.678, 7.099], [5.676, 0.878, 5.301], [7.192, 5.822, 12.855], [7.445, 2.252, 6.807], [5.834, 1.668, 13.868], [2.158, 2.069, 6.578], [7.73, 4.704, 11.81], [2.629, 6.923, 6.196], [2.802, 3.847, 12.288], [1.363, 6.406, 8.524], [4.255, 7.5, 12.466], [7.486, 5.762, 8.758], [6.693, 7.176, 8.644], [5.198, 10.013, 6.12], [8.065, 0.349, 9.88], [8.448, 8.192, 6.557], [7.562, 5.126, 10.238], [0.136, 6.525, 10.898], [10.499, 6.681, 6.156], [5.989, 3.708, 5.433], [2.782, 0.252, 13.824], [1.724, 8.622, 10.144], [3.377, 1.341, 7.373], [0.181, 0.026, 13.159], [1.363, 6.176, 6.896], [9.146, 10.343, 12.776], [5.959, 2.256, 6.183], [3.065, 3.07, 10.886], [1.162, 3.162, 7.259], [6.44, 9.789, 7.141], [7.872, 3.218, 14.854], [1.418, 7.046, 10.02], [8.911, 0.012, 11.201], [8.837, 1.728, 7.404], [5.156, 6.067, 6.064], [8.263, 9.516, 8.96], [6.666, 4.734, 7.803], [5.213, 7.354, 9.261], [7.258, 2.301, 13.62], [4.788, 8.552, 5.517], [4.066, 0.193, 11.344], [5.006, 6.138, 10.267], [4.737, 2.256, 7.283], [6.487, 0.527, 10.213], [1.644, 3.34, 8.815], [6.424, 5.077, 6.209], [5.48, 9.995, 11.027], [6.323, 9.422, 12.258], [3.096, 2.768, 13.453], [4.018, 4.896, 12.428], [8.926, 6.031, 8.074], [8.643, 1.626, 9.011], [3.774, 10.405, 6.789], [2.66, 1.656, 14.565], [0.061, 5.509, 12.165], [4.245, 7.67, 8.021], [7.83, 5.786, 5.709], [5.045, 8.802, 9.967], [1.404, 4.589, 6.573], [10.165, 6.414, 13.462], [9.726, 7.742, 14.285], [8.938, 6.659, 6.564], [8.978, 0.225, 6.792], [8.378, 1.049, 13.573], [2.813, 1.052, 8.871], [2.59, 6.238, 10.764], [2.116, 2.207, 9.884], [1.116, 1.366, 10.76], [3.981, 6.251, 11.546], [9.342, 4.49, 11.996], [8.029, 9.513, 7.349], [6.352, 9.598, 16.786], [9.732, 1.337, 22.012], [4.484, 9.17, 20.911], [0.985, 7.732, 22.435], [6.233, 1.335, 22.012], [0.816, 3.005, 16.911], [9.732, 6.586, 22.011], [4.392, 1.5, 18.47], [2.734, 8.054, 20.618], [7.982, 9.173, 20.914], [2.733, 6.583, 22.008], [4.47, 4.187, 18.774], [0.98, 5.291, 22.377], [0.983, 3.92, 20.909], [9.696, 5.424, 18.383], [7.978, 5.293, 22.384], [2.793, 0.241, 18.354], [1.051, 9.449, 18.759], [7.984, 2.486, 22.438], [9.7, 9.306, 16.939], [6.233, 2.806, 20.622], [2.723, 9.57, 16.71], [7.984, 7.735, 22.438], [4.482, 7.732, 22.437], [7.982, 3.923, 20.912], [2.704, 4.035, 16.857], [7.87, 8.25, 17.066], [6.27, 0.377, 18.33], [7.952, 9.457, 18.804], [2.733, 2.803, 20.617], [4.481, 2.482, 22.436], [4.516, 8.151, 16.961], [7.978, 0.044, 22.386], [9.721, 0.084, 20.427], [1.157, 1.454, 18.171], [4.733, 8.46, 15.044], [0.985, 2.482, 22.436], [2.728, 0.079, 20.426], [2.717, 5.56, 18.233], [9.718, 4.296, 16.71], [4.497, 9.435, 18.723], [4.579, 2.987, 17.08], [1.359, 4.569, 12.472], [4.454, 6.645, 18.523], [9.627, 1.698, 16.677], [0.984, 9.17, 20.91], [9.732, 8.058, 20.623], [6.228, 0.083, 20.426], [0.98, 0.041, 22.379], [4.483, 3.921, 20.909], [2.73, 5.329, 20.425], [8.007, 1.464, 18.519], [0.728, 6.688, 18.103], [6.233, 6.584, 22.011], [6.227, 5.332, 20.425], [6.214, 5.607, 18.292], [1.227, 2.167, 15.136], [0.93, 4.18, 18.766], [4.483, 0.041, 22.382], [6.164, 4.276, 16.795], [6.234, 8.057, 20.623], [6.246, 1.746, 16.76], [9.721, 5.333, 20.426], [7.929, 2.918, 16.923], [9.721, 0.322, 18.266], [9.733, 2.808, 20.623], [2.733, 1.334, 22.009], [1.127, 8.305, 16.928], [4.483, 5.29, 22.381], [8.593, 7.268, 15.375], [6.226, 7.019, 16.802], [7.961, 4.155, 18.72], [3.072, 9.136, 14.642], [8.192, 5.176, 14.476], [10.132, 1.308, 14.609], [4.522, 1.535, 12.61], [8.835, 8.81, 13.38], [6.115, 7.756, 13.5], [5.441, 0.588, 15.282], [3.236, 9.44, 9.154], [3.664, 1.655, 15.848], [8.145, 6.714, 18.353], [1.882, 10.207, 11.807], [0.606, 8.215, 14.993], [2.77, 7.005, 16.751], [7.202, 3.212, 12.239]]}, "run_times": ["melt and quench of 2 cells with the learned potential PET-MAD, 64 runs (158 atoms): 1,985 to 5,179 s each on 4 vCPUs (AMD EPYC, Intel Xeon).", "r²SCAN relaxation, 127 runs (158 atoms): 90 to 595 s each on 16 vCPUs (AMD EPYC, Intel Xeon).", "HSE06 single point, 4 runs (158 atoms): 403 to 1,016 s each on 16 vCPUs (AMD EPYC, Intel Xeon)."]}